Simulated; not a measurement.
{"formula": "Ba4PbSe5", "space_group": "I4", "property": "electric field gradients and quadrupole couplings", "method": {"name": "r²SCAN+rVV10", "program": "dft", "known_error": "In our tests on 74 crystals, 83 quadrupole couplings of various elements lay typically 10% from the measured ones, and within 25% four times in five, though small ones can be far off."}, "notes": ["The gradients are for atoms at rest. Vzz is the tensor's principal value of largest size. A coupling is the size of eQVzz/h, for the isotope's tabulated quadrupole moment Q (Stone, IAEA, INDC(NDS)-0833, 2021). A site's number counts its element's sites in the structure's order.", "Spin–orbit coupling is left out, which can move the gradients at and beside Pb. In our tests it moved some heavy elements' by next to nothing, and Bi's in Bi₂Se₃ by over half.", "We haven't compared a gradient at Pb with measurement, so the known error doesn't cover it.", "The remaining notes are on the crystal's structure and ground state.", "The gap in r²SCAN+rVV10 is typically 20 to 30% too narrow, by our tests.", "With spin–orbit coupling a gap in r²SCAN+rVV10 is usually too narrow, so it needn't be nearer the real one than the gap without."], "structure": {"cell": {"a": 10.306, "c": 6.564}, "sites": [["Ba", "8c", 0.0999, 0.2988, 0], ["Pb", "2a", 0, 0, 0.4761], ["Se", "2a", 0, 0, 0.0365], ["Se", "8c", 0.0973, 0.2936, 0.4992]], "relaxed_in": "r²SCAN+rVV10", "starting_structure": "a calculated one from the Alexandria database"}, "values": {"sites": {"Ba": {"Vzz_1e21_V_per_m2": -1.68, "asymmetry": 0.76, "Vzz_axis": "at 36° to its shortest bond (to Se)", "isotope": "137Ba", "quadrupole_coupling_size_MHz": 9.61, "highest_NQR_line_MHz": 5.25}, "Pb": {"Vzz_1e21_V_per_m2": -13.7, "asymmetry": 0.0}, "Se1": {"Vzz_1e21_V_per_m2": 18.0, "asymmetry": 0.0}, "Se2": {"Vzz_1e21_V_per_m2": 8.4, "asymmetry": 0.05}}}, "ground_state": {"method": "r²SCAN+rVV10", "program": "dft", "energy_above_hull_meV_per_atom": 10, "magnetic_order": "none"}, "run_times": {"this_property": ["r²SCAN+rVV10 single point with electric field gradients (10 atoms, 108 k-points): 64 s on 4 vCPUs (Intel Xeon)."]}}